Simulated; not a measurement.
{"formula": "Y2Zn2Ga3", "space_group": "Cmcm", "property": "Bader charges", "method": {"name": "r²SCAN, with Bader's analysis of the density", "program": "our DFT code", "known_error": "In our tests on over 100 crystals, our DFT code's and VASP's mean charges of an element differed by 0.01 e in the median, and by about 0.3 e at most, in perchlorates, where our DFT code's match a calculation with all the electrons."}, "notes": ["Sites are numbered by element in the order of the structure's list, and are given only where an element's atoms differ by 0.05 e or more.", "A Bader charge is not an oxidation state: in a salt it's usually smaller, and in an alloy it also counts how the atoms share the space.", "Our own script averages the atoms' charges, and gives any maximum of the density on a bond between two like atoms of a non-metal or metalloid to those atoms.", "Electrons between the atoms, as in an electride, count as an atom's unless the density has a maximum there."], "structure": {"cell": {"a": 4.269, "b": 18.465, "c": 6.873}, "sites": [["Y", "4c", 0, 0.0501, 0.25], ["Y", "4c", 0, 0.8425, 0.25], ["Zn", "8f", 0, 0.3151, 0.5635], ["Ga", "4c", 0, 0.2241, 0.25], ["Ga", "8f", 0, 0.44, 0.0718]], "relaxed_in": "r²SCAN", "starting_structure": "a calculated one from the Alexandria database"}, "values": {"mean_charges_e": {"Y": 1.62, "Zn": -0.27, "Ga": -0.9}, "charges_of_unlike_sites_e": {"Ga1": -0.7, "Ga2": -1.0}, "mean_basin_volumes_Å3": {"Y": 16.5, "Zn": 17.4, "Ga": 22.5}}, "ground_state": {"method": "r²SCAN", "program": "our DFT code", "energy_above_hull_meV_per_atom": 7, "magnetic_order": "none"}, "run_times": {"this_property": ["Our DFT code, r²SCAN single point with Bader charges (14 atoms, 360 k-points): 13 s on 16 vCPUs (AMD EPYC)."]}}